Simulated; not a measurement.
{"formula": "Rh2SiSb", "space_group": "Pmc2_1", "property": "orbital make-up of the electronic states", "method": {"name": "r²SCAN, with Löwdin's projections of the states", "program": "our DFT code", "known_error": "In our tests on 61 crystals, our DFT code and VASP agreed within 0.05 eV on a centre and 1 point on a share nine times in ten, but another choice of orbitals often changes a share by 10 to 60% of itself, and typically moves a centre by 0.1 eV, or by 0.3 for an early metal's d and 0.7 for a metal's p."}, "notes": ["Our DFT code projects the states on free atoms' orbitals, made orthogonal by Löwdin's method, and our own script averages over energy, so counts and shares are approximate.", "A shell's centre is the mean energy of the middle 80% of its filled states, over all its element's atoms, and its marks are the means around their 10% and 90% points. Its count includes its share of the bonds, so a formally empty shell has one too.", "Energies are from the Fermi level, and states are counted down to −12 eV, or −17 for Si 3p, Sb 5s and Sb 5p. A shell may have gaps between its marks, so its centre is a mean and needn't be a level. Weight in a distant band can pull a mark far out, and the centre too.", "Densities of states are of both spins, and are converged to about 5%, except beside narrow peaks and in dips. Those at the Fermi level are averaged over about 0.1 eV, so beside a steep edge they take in its tail.", "The rest of the states lies in shells that aren't named, such as most elements' outer s, or in no orbital, as between the atoms. Most metals' empty p shells aren't projected on, so their neighbours' counts and shares take in part of that weight.", "These states are calculated without spin–orbit coupling, which would split Sb 5p."], "structure": {"cell": {"a": 3.632, "b": 6.45, "c": 5.641}, "sites": [["Rh", "2a", 0, 0.0859, 0], ["Rh", "2b", 0.5, 0.4691, 0.0283], ["Si", "2a", 0, 0.3574, 0.7327], ["Sb", "2b", 0.5, 0.1627, 0.3362]], "relaxed_in": "r²SCAN", "starting_structure": "a calculated one from the Open Quantum Materials Database"}, "values": {"filled_shells": {"Rh 4d": {"electrons_per_atom": 8.4, "centre_eV": -3.11, "lower_mark_eV": -5.5, "upper_mark_eV": -1.4}, "Si 3p": {"electrons_per_atom": 2.6, "centre_eV": -3.95, "lower_mark_eV": -7.0, "upper_mark_eV": -1.1}, "Sb 5s": {"electrons_per_atom": 1.5, "centre_eV": -10.34, "lower_mark_eV": -11.8, "upper_mark_eV": -5.2}, "Sb 5p": {"electrons_per_atom": 3.1, "centre_eV": -4.29, "lower_mark_eV": -7.0, "upper_mark_eV": -1.2}}, "states_at_the_fermi_level_per_eV_per_atom": 0.15, "mean_states_per_eV_per_atom_in_ranges_from_the_fermi_level": {"−1.5 to 0 eV": 0.5, "−0.3 to 0 eV": 0.15, "0 to 0.3 eV": 0.21, "0 to 1.5 eV": 0.31}, "shares_at_the_fermi_level_percent": {"Rh 4d": 50, "Si 3p": 20, "Sb 5p": 17, "Sb 5s": 3, "the rest": 9}, "states_at_the_fermi_level_per_eV_per_atom_of_its_element": {"Rh 4d": 0.16, "Si 3p": 0.12, "Sb 5s": 0.02, "Sb 5p": 0.1}}, "ground_state": {"method": "r²SCAN", "program": "our DFT code", "energy_above_hull_meV_per_atom": 96, "magnetic_order": "none"}, "notes_on_the_results": {"notes": ["Within 1.5 eV of the Fermi level the density of states, per eV and atom and averaged over about 0.1 eV, is highest (0.98) at −1.15 eV. Within 1.5 eV of the Fermi level it is lowest (0.14) at −0.10 eV."]}, "run_times": {"this_property": ["Our DFT code, r²SCAN single point with density of states (8 atoms, 420 k-points, 2,160-point k-mesh for the density of states): 25 s on 16 vCPUs (AMD EPYC)."]}}